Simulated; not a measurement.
{"formula": "Y5Sn3", "space_group": "P6_3/mcm", "property": "dilute substitutional solute", "of": {"solute": "Ga"}, "method": {"name": "r²SCAN supercell, relaxed in a fixed cell and corrected for its strain", "program": "dft", "known_error": "In pure non-magnetic metals, plain r²SCAN missed 22 measured heats of solution by 0.13 eV on average and up to 0.5, 32 changes of volume by 0.6 Å³ and up to 3.8, with transition metals' the worst, and 18 bindings with a vacancy by 0.07 eV and up to 0.2, and all three heats at saturation were 0.3 to 0.7 eV too high; no compound was checked; no magnet was checked in this functional."}, "notes": ["One atom of Ga took the place of one of Sn or Y in a ferromagnetic supercell of 48 atoms that repeats every 11.1 Å, and the atoms were relaxed in the fixed cell. Each of three unlike sites was calculated.", "An element's sites are numbered in the order in which the structure lists them.", "The values leave out spin–orbit coupling."], "caution": "The crystal's structure or ground state is in some doubt; see the notes after the results.", "values": {"replaces": "Sn", "heat_of_solution_from_its_element_eV": -1.65, "chemical_potential_of_the_replaced_atom_for_that_heat_from_its_element_eV": -2.31, "heat_of_solution_at_saturation_eV": 0.01, "change_of_volume_Å3_per_solute_atom": -6.0}, "structure": {"cell": {"a": 8.956, "c": 6.595}, "sites": [["Y", "4d", "1/3", "2/3", 0], ["Y", "6g", 0.24, 0, 0.25], ["Sn", "6g", 0.6059, 0, 0.25]], "relaxed_in": "r²SCAN", "starting_structure": "a measured one from the Crystallography Open Database"}, "ground_state": {"method": "r²SCAN", "program": "dft", "energy_above_hull_meV_per_atom": 0, "magnetic_order": "ferromagnetic", "kind_of_order_is_decided_in_this_method": false}, "notes_on_the_results": {"notes": ["Its heat of solution on Sn is −1.65 eV, counted from α-Ga (space group Cmce), so dissolving it gives off heat. That is for the growth of the host that favours the solute most, with a chemical potential, counted from the element at 0 K, of −2.31 eV for Sn, in equilibrium with elemental Y. The heat would be 0.89 eV on Y1 and 1.10 eV on Y2, in the growth that favours each. So those differences needn't be site preferences. The Ga prefers the site of Sn to that of Y1 by 3.26 eV where the host is grown poorest in Sn, and the site of Sn to that of Y1 by 1.34 eV where it is poorest in Y. At saturation the heat on Sn is 0.01 eV, with chemical potentials, counted from the elements at 0 K, of −1.46 eV for Ga and −2.12 eV for Sn, in equilibrium with solid Y₅Ga₂Sn from OQMD. That heat depends on how stable solid Y₅Ga₂Sn really is, for which only a predicted structure was used. With little or no cost even then, it may dissolve far beyond the dilute limit, or form a compound that isn't listed.", "With the Ga on Sn, relaxing moves the nearest atoms: 9 Y by between 0.10 Å inwards and 0.02 Å outwards. The Ga stays on the site, and as nearest neighbours has 9 Y at 3.01 to 3.60 Å. By the cell's stress and the host's bulk modulus, each atom of Ga would shrink the crystal by 6.0 Å³, or 21% of a mean atom's volume. This state has no moments, and no run started with one on the solute.", "On Y1 the Ga would change the volume by −7.7 Å³, and has 8 Y at 3.09 to 3.80 Å and 6 Sn at 3.24 Å. On Y2 it would change the volume by −4.2 Å³, ends 1.27 Å off the site, and has 4 Y at 3.09 to 3.19 Å and 3 Sn at 3.10 to 3.49 Å.", "No site between the atoms was calculated. Each cell was relaxed again after the Ga had been pushed 0.3 Å off its place, so that no symmetry could hold it. That gained no more than 0.02 eV. A lower form may still have been missed. Zero-point motion and the entropy of vibrations are left out.", "The remaining notes are on the crystal's structure and ground state.", "The magnetic order is undecided, since the lowest states are too close to rank with confidence. DFT often gives a metal weak moments that the real one lacks, so this one's may not be real."]}, "run_times": {"this_property": ["Choice of a supercell: 2 s on 16 vCPUs (AMD EPYC).", "r²SCAN single point, 2 runs (16 atoms, 324 k-points, spin-polarised): 3.0 to 7.2 min each on 4 vCPUs (Intel Xeon).", "r²SCAN single point, 8 runs: from 45 s (16 atoms, 324 k-points, spin-polarised) to 24 min (48 atoms, 108 k-points, spin-polarised) on 16 vCPUs (AMD EPYC), summing to 52 min.", "r²SCAN relaxation in a fixed cell, 11 runs (48 atoms, 3×3×3 k-mesh): from 88 s (5 steps) to 13 min (spin-polarised, 10 steps) on 16 vCPUs (AMD EPYC), summing to 48 min.", "Together these used 27 vCPU-hours.", "Its runs, timed or not, include those on the perfect crystal, but not any shared ones behind its elements' energies and its competing phases."]}}